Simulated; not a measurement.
{"formula": "Sr2CrRuO6", "space_group": "C2/m", "property": "magnetic ordering temperature, exchange couplings and magnons", "method": {"name": "r²SCAN linear response, with a classical Monte Carlo", "program": "The DFT code and UppASD 6.0.2"}, "notes": ["The spins are turned slightly, with all the electrons free to relax, and the energy is mapped on E = −Σ J e·e over pairs of unit vectors, so a positive J favours parallel spins.", "The response leaves out the U with which the crystal was relaxed.", "The Curie–Weiss temperature is much rougher than an ordering temperature, and can have the wrong sign where couplings compete.", "A coupling's neighbours are the number of such pairs that an atom of its first site has, on average.", "With the same couplings, quantum spins S would have mean-field and Curie–Weiss temperatures (S + 1)/S times as large as these classical ones.", "An element's sites are numbered as they come in the structure.", "The remaining notes are on the crystal's structure and ground state.", "r²SCAN+U can choose the wrong magnetic order, or give one to a crystal that really has none."], "caution": "The crystal's structure or ground state is in some doubt; see the notes after the results.", "values": {"curie_temperature_K": 517, "mean_field_temperature_K": 729, "curie_weiss_temperature_K": -789, "model_keeps_the_order": true, "magnon_bandwidth_meV": 145, "mean_spins_with_what_they_induce_μB": {"Cr": 2.65, "Ru": 2.65}, "chief_couplings": [{"pair": "Cr–Ru", "distance_Å": 3.89, "neighbours": 6, "spins": "opposed", "J_meV": -32.5}, {"pair": "Cr–Cr", "distance_Å": 5.5, "neighbours": 8, "spins": "parallel", "J_meV": -1.1}, {"pair": "Cr–Cr", "distance_Å": 5.5, "neighbours": 2, "spins": "parallel", "J_meV": -0.6}, {"pair": "Ru–Ru", "distance_Å": 7.79, "neighbours": 4, "spins": "parallel", "J_meV": -1.4}]}, "structure": {"cell": {"a": 9.524, "b": 5.493, "c": 5.522, "beta": 125.43}, "sites": [["Sr", "4i", 0.2501, 0, 0.7492], ["Cr", "2a", 0, 0, 0], ["Ru", "2d", 0, 0.5, 0.5], ["O", "4i", 0.2508, 0, 0.2141], ["O", "8j", 0.0189, 0.2507, 0.2698]], "relaxed_in": "r²SCAN+U (U = 1 eV on Cr)", "starting_structure": "a calculated one from the Alexandria database"}, "ground_state": {"method": "r²SCAN+U", "program": "dft", "energy_above_hull_meV_per_atom": 0, "magnetic_order": "ferrimagnetic"}, "notes_on_the_results": {"notes": ["In this calculation it is an insulator. The moments on O1 (0.11 μB) and O2 (0.10 μB) count as induced, and not as spins. Induced moments are by Hirshfeld's partitioning.", "All of one atom's couplings add up to: Cr +188, Ru +189 meV. In such a sum each counts as positive where it favours this order. The model fades them out between 7 and 14 Å, and each sum is of the faded ones, though the chief couplings are given whole. In the model, parallel spins lie 196 meV per spin above this order, with the structure held.", "In the model this order is stable against every small turn, so no spiral, canting or other order lies lower.", "The magnons are from linear spin-wave theory without anisotropy, and long waves travel at 50 km/s.", "The response is on a k-mesh of 108 points, with a smearing of 0.05 eV.", "Moments on 4d and 5d elements, here Ru, often shrink when they're turned far, which this model leaves out.", "For Cr, Mn, Fe and Ni, r²SCAN's couplings are usually too strong (judging by Alaei et al., arXiv:2504.15764). Classical spins order too low, which partly hides that in the temperature.", "The remaining notes are on the crystal's structure and ground state.", "The crystal's relaxation began in space group P2_1/c with 20 atoms in the primitive cell, and ended within 0.03 Å of the higher symmetry of space group C2/m.", "The crystal has moments on Ru, which has no U, and in our tests on such compounds the gap in r²SCAN+U was typically a third of HSE06's.", "The ground state leaves out spin–orbit coupling, which is strong on Ru, and can change or remove the moments, and with them the order and any gap."]}, "run_times": {"this_property": ["r²SCAN single point (20 atoms, 72 k-points, spin-polarised, light settings): 6 s on 16 vCPUs (AMD EPYC).", "r²SCAN single point with exchange couplings (20 atoms, 108 k-points, spin-polarised): 1.7 min on 16 vCPUs (Intel Xeon).", "UppASD, classical Heisenberg Monte Carlo temperature scan with the model's ground state and spin waves (4 spins and 356 couplings per cell, supercells of some thousands of spins): 1.9 min on 2 vCPUs (AMD EPYC).", "Together these used 33 vCPU-minutes."]}}